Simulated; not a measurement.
{"formula": "Pd2Au2In3", "space_group": "Cmmm", "property": "optical response and colour of a metal", "method": {"name": "r²SCAN", "program": "dft", "known_error": "In our tests on 21 metals, its reflectance near 633 nm missed the measured one by 4 percentage points in the median, but by 19 to 28 in copper, TiN and AuAl₂, and in an earlier test by 38 in VN."}, "notes": ["The spectrum is that of independent particles, without local fields or spin–orbit coupling. The free electrons' damping isn't calculated, but taken as 0.1 eV. The transitions between bands are smeared by 0.1 eV, and their lifetimes, which would smooth peaks and dips, are left out.", "A reflectance is a flat surface's at normal incidence, and the colour is that of its mirror reflection in daylight. They and ε are means over polarisations. The film is free-standing and has that mean ε, and the sunlight is AM1.5G. The sphere is far smaller than the wavelength, and a value for a range is a mean over photon energy.", "r²SCAN puts the filled d bands of Au too high, so any transitions from them begin too low, in a true metal by some tenths of an eV.", "The lowest plasmon is taken as the first energy at which ε₁ rises through zero with an ε₂ under 2, or under 5 if that zero is sharp. The strongest peak of energy loss can lie far higher. Over 8 eV ε₁ often grazes zero, so the plasmon can be many eV wide, and another zero could have counted. Its energy hasn't been tested against measurement."], "structure": {"cell": {"a": 3.453, "b": 23.299, "c": 3.233}, "sites": [["Pd", "4i", 0, 0.0672, 0], ["Au", "4i", 0, 0.2039, 0], ["In", "2c", 0.5, 0, 0.5], ["In", "4j", 0, 0.3635, 0.5]], "relaxed_in": "r²SCAN", "starting_structure": "a calculated one from the Alexandria database"}, "values": {"unscreened_plasma_energy_of_free_electrons_eV": 6.91, "least_unscreened_plasma_energy_over_polarisations_eV": 6.2, "polarisation_of_plasmon_and_onset": "along a", "lowest_plasmon_eV": 11.0, "interband_onset_eV": null, "reflectance_percent": {"450 nm": 51, "550 nm": 65, "633 nm": 71, "650 nm": 72}, "permittivity_at_633_nm": {"ε1": -13, "ε2": 12}, "interband_ε2": {"0.5 eV": 89, "0.75 eV": 49, "1 eV": 31, "1.25 eV": 17, "1.5 eV": 14, "2 eV": 11, "3 eV": 9.4, "5 eV": 6.0}, "plasmonic_quality_−ε1/ε2_at_633_nm": 1.0, "colour_CIELAB": {"L*": 85, "a*": 1, "b*": 12, "C*": 12}, "sunlight_absorbed_by_an_opaque_piece_percent": 26, "daylight_through_a_10_nm_film_percent": 35, "width_of_hyperbolic_range_eV": 0.0, "absorption_of_a_small_sphere_in_water_um2_per_um3": {"400 to 700 nm": 23, "700 to 1350 nm": 3.1}, "mean_interband_ε2_from_800_to_2500_nm": 35}, "ground_state": {"method": "r²SCAN", "program": "dft", "energy_above_hull_meV_per_atom": 75, "magnetic_order": "none"}, "notes_on_the_results": {"notes": ["The free electrons' plasma energy is 6.91 eV (7.6 along a, 6.2 along b and 6.9 along c). The plasmon is given for light polarised along a, where the crystal conducts best. With the transitions between bands, the lowest plasmon lies at 11.00 eV, where that polarisation's ε₁ rises through zero and ε₂, with the free electrons' part, is 1.5.", "For light polarised along a, the ε₂ of the transitions between bands is already over 1 at 0.3 eV, the lowest energy that is looked at, so no onset is given. A clear window, in which it stays under 1 just above the plasmon, is looked for only where the plasmon lies under 5 eV.", "At 633 nm, depending on the polarisation, it reflects 70% along a, 69% along b and 74% along c, a contrast of 5 points.", "The absorption of a small sphere of it in water has no strong, clear peak between 0.5 and 5 eV, but rises to 72 μm² per μm³ by 5 eV. The sphere's plasmon needs ε₁ near −3.5 and a small ε₂.", "From 4.87 eV to 5.09 eV, ε₁ is negative for one polarisation and positive for another. But to count as hyperbolic it has to be larger in size than ε₂ in both, and no such range is 0.05 eV wide. Within that stretch it comes nearest at 4.98 eV, where ε is −1.4 + 5.9i along a, −0.59 + 6.4i along b and 0.12 + 5.9i along c."]}, "run_times": {"this_property": ["r²SCAN single point with independent-particle optics (7 atoms, 448 k-points, 224-point k-mesh for the optics, 108 bands, k·p interpolation between the k-points): 2.9 min on 4 vCPUs (Intel Xeon)."]}}